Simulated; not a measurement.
{"formula": "Na2UTiO6", "space_group": "R3", "property": "relaxed structure and formation energy", "method": {"name": "r²SCAN", "program": "dft", "known_error": "On compounds of Pa to Cm in our tests, with or without rVV10, it missed over 50 measured formation enthalpies by 0.07 to 0.08 eV per atom and 147 volumes by 2.2% on average. Its competing phases and elements may have used any of our builds. Put on one zero, their energies agreed within 0.13 meV per atom in nine of ten, but about one magnetic run in fifty ended in another state."}, "notes": ["A learned potential took the relaxation's first steps, and DFT finished it. No distortion of lower symmetry was looked for, except any that an order of spins or orbitals brings, so the crystal may be unstable against one.", "The values with spin–orbit coupling rest on a further run, with no atom moved. All the others leave it out. With Pa to Cm we haven't tested the coupling's effect on the formation energy against measurement, and it can differ much between functionals and between programs.", "The hull is built from a list of measured and predicted phases of these elements, in the same method. Most of those were relaxed by a learned potential and then loosely by DFT, which in a few left the potential's cell as it was.", "In our tests the cohesive energies of 22 transition metals missed by 0.4 eV per atom on average, and a compound carries its elements' errors in proportion.", "In our tests the cohesive energies of Th to Cm missed by up to 1 eV per atom.", "A label such as Na1 counts that element's sites, in the structure's order.", "The formation energy is relative to bcc Na, α-U, ω-Ti (lower in r²SCAN than its usual form) and O₂ molecules.", "Our list of phases has no other structure of this formula, so none was compared.", "Uranium has no stable isotope, so this crystal is radioactive.", "Where empty 5f levels set the gap, that in r²SCAN can be far narrower than a hybrid functional's, and we haven't tested it against measurement.", "With spin–orbit coupling a gap in r²SCAN is usually too narrow, so it needn't be nearer the real one than the gap without."], "structure": {"cell": {"a": 5.457, "c": 15.555}, "sites": [["Na", "3a", 0, 0, 0], ["Na", "3a", 0, 0, 0.2757], ["U", "3a", 0, 0, 0.4829], ["Ti", "3a", 0, 0, 0.7974], ["O", "9b", 0.0549, 0.7184, 0.4035], ["O", "9b", 0.0597, 0.3587, 0.5447]], "relaxed_in": "r²SCAN", "before_relaxation": {"source": "a calculated one, made by putting other elements into a structure from the Materials Project or the Crystallography Open Database and relaxing it with the learned potential PET-OMat", "space_group": "R3", "cell": {"a": 5.495, "c": 16.017}, "sites": [["Na", "3a", 0, 0, 0], ["Na", "3a", 0, 0, 0.274], ["U", "3a", 0, 0, 0.4814], ["Ti", "3a", 0, 0, 0.7985], ["O", "9b", 0.055, 0.7183, 0.4048], ["O", "9b", 0.0604, 0.3557, 0.5436]]}}, "values": {"formation_energy_eV_per_atom": -2.951, "energy_above_hull_meV_per_atom": 27, "cohesive_energy_eV_per_atom": 5.89, "band_gap_eV": 2.46, "gap_is_direct": false, "least_direct_gap_eV": 2.52, "density_g_per_cm3": 5.31, "volume_Å3_per_atom": 13.37, "magnetic_order": "none", "formation_energy_with_spin_orbit_eV_per_atom": -2.978, "band_gap_with_spin_orbit_eV": 2.07, "least_direct_gap_with_spin_orbit_eV": 2.1, "dimensions_of_bonding": 3, "is_polar": true, "nearest_neighbours_Å": {"Ti–O": 1.92, "U–O": 2.06, "Na–O": 2.31}, "neighbours": {"Na1": "6 O (3 at 2.38 and 3 at 2.48 Å) [NaO₆ octahedron, angles 68 to 101°]", "Na2": "6 O (3 at 2.31 and 3 at 2.62 Å) [NaO₆ octahedron, uneven bonds, angles 69 to 103°]", "U": "6 O (3 at 2.06 and 3 at 2.11 Å) [UO₆ octahedron, angles 75 to 100°]", "Ti": "6 O (3 at 1.92 and 3 at 2.03 Å) [TiO₆ octahedron, angles 80 to 98°]", "O1": "1 Ti at 1.92 Å, 1 U at 2.11 Å and 2 Na at 2.38 and 2.62 Å", "O2": "1 Ti at 2.03 Å, 1 U at 2.06 Å and 2 Na at 2.31 and 2.48 Å"}, "shortest_distances_of_other_pairs_Å": {"Na–Ti": 3.15, "U–Ti": 3.16, "Na–U": 3.22, "Na–Na": 3.28}, "lowest_mixture_of_other_formulas": [{"formula": "Na2U2O7", "space_group": "C2/m", "share_of_atoms": 0.44, "formation_energy_eV_per_atom": -3.025, "structure_is_from": "the Materials Project"}, {"formula": "Na4Ti5O12", "space_group": "P-3", "share_of_atoms": 0.42, "formation_energy_eV_per_atom": -2.984, "structure_is_from": "the Materials Project"}, {"formula": "Na2UO4", "space_group": "Pbam", "share_of_atoms": 0.14, "formation_energy_eV_per_atom": -2.816, "structure_is_from": "the Materials Project"}], "energy_above_that_mixture_meV_per_atom": 27}, "notes_on_the_results": {"notes": ["Through its 6 O, Na1 shares a face with 1 Ti, edges with 3 Na, and corners with 6 U and 3 Ti. Through its 6 O, Na2 shares a face with 1 U, edges with 3 Na, and corners with 3 U and 6 Ti. Through its 6 O, U shares a face with 1 Na, edges with 3 Ti, and corners with 9 Na. Through its 6 O, Ti shares a face with 1 Na, edges with 3 U, and corners with 9 Na.", "No moments survive from a start with parallel spins.", "The band gap is indirect, from a point near k = (0.61, −0.25, 0.44) to Γ. The least direct gap lies at a point near k = (0.61, −0.25, 0.44). Here k is in the reciprocal axes of the conventional cell."]}, "run_times": {"relaxation_and_ground_state": ["The learned potential PET-OMat, first guess at the structure, which DFT may not use (10 atoms): 8 s on 4 vCPUs (Intel Xeon).", "r²SCAN single point, 3 runs (10 atoms): from 7 s (4×4×4 k-mesh) to 16 s (320 k-points) on 4 vCPUs, summing to 32 s.", "r²SCAN relaxation (10 atoms, 81 k-points, 10 steps): 75 s on 4 vCPUs (Intel Xeon 6975P-C).", "r²SCAN single point with band energies, 2 runs (10 atoms, 81 k-points): 14 s (bands at 45 k-points) and 21 s (bands at 89 k-points) on 4 vCPUs (Intel Xeon).", "r²SCAN+SOC single point with band energies, 2 runs (10 atoms, 4×4×4 k-mesh): 12 s (with a search for the band edges over many further k-points) and 23 s (bands at 9 k-points) on 4 vCPUs.", "Together these used 12 vCPU-minutes."]}}